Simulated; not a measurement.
{"formula": "Rb3PrBi2S6", "space_group": "C2/m", "property": "relaxed structure and formation energy", "method": {"name": "r²SCAN+rVV10", "program": "Our DFT code, and our DFT code for spin–orbit coupling"}, "notes": ["A learned potential took the relaxation's first steps, and DFT finished it. No distortion of lower symmetry was looked for, except any that an order of spins or orbitals brings, so the crystal may be unstable against one.", "The values with spin–orbit coupling rest on a further run, with no atom moved. All the others leave it out. In our tests on four compounds of Pb, formation energies lay 0.12 eV per atom below measured enthalpies on average without the coupling, and 0.03 below with it.", "The hull is built from a list of measured and predicted phases of these elements, in the same method. Most of those were relaxed by a learned potential and then loosely by DFT, which in a few left the potential's cell as it was.", "A label such as Rb1 counts that element's sites, in the structure's order.", "The formation energy is relative to bcc Rb, double hcp Pr, rhombohedral Bi and orthorhombic S₈.", "Our list of phases has no other structure of this formula, so none was compared.", "Pr is calculated as trivalent, with its 4f electrons held in the core, so their moment and levels are left out. Its PAW file is pslibrary's, regenerated with an added f projector that was set by agreement with VASP.", "Without spin–orbit coupling, the gap in r²SCAN+rVV10 of a compound of Pb, Bi or Po can be far wider than the real one, as it is in PbTe and Bi₂Te₃.", "With spin–orbit coupling a gap in r²SCAN+rVV10 is usually too narrow, so it needn't be nearer the real one than the gap without."], "values": {"formation_energy_eV_per_atom": -1.332, "energy_above_hull_meV_per_atom": 0, "band_gap_eV": 2.54, "gap_is_direct": true, "least_direct_gap_eV": 2.54, "density_g_per_cm3": 4.85, "volume_Å3_per_atom": 28.75, "magnetic_order_without_4f_moments": "none", "formation_energy_with_spin_orbit_eV_per_atom": -1.271, "band_gap_with_spin_orbit_eV": 1.94, "least_direct_gap_with_spin_orbit_eV": 1.94, "dimensions_of_bonding": 3, "is_polar": false, "nearest_neighbours_Å": {"Bi–S": 2.85, "Pr–S": 2.88, "Rb–S": 3.29}, "neighbours": {"Rb1": "6 S (2 at 3.30 and 4 at 3.32 Å) [RbS₆ octahedron, angles 78 to 102°]", "Rb2": "6 S (2 at 3.29 and 4 at 3.32 Å) [RbS₆ octahedron, angles 78 to 102°]", "Pr": "6 S at 2.88 Å [PrS₆ octahedron, angles 86 to 94°]", "Bi": "6 S at 2.85 Å [BiS₆ octahedron, angles 86 to 93°]", "S1": "2 Bi at 2.85 Å, 1 Pr at 2.88 Å and 3 Rb (1 at 3.30 and 2 at 3.32 Å)", "S2": "2 Bi at 2.85 Å, 1 Pr at 2.88 Å and 3 Rb (1 at 3.29 and 2 at 3.32 Å)"}, "lowest_mixture_of_other_formulas": [{"formula": "RbBiS2", "space_group": "R-3m", "share_of_atoms": 0.667, "formation_energy_eV_per_atom": -0.934, "structure_is_from": "the Materials Project"}, {"formula": "RbPrS2", "space_group": "R-3m", "share_of_atoms": 0.333, "formation_energy_eV_per_atom": -2.118, "structure_is_from": "the Materials Project"}], "energy_above_that_mixture_meV_per_atom": -3}, "structure": {"cell": {"a": 7.222, "b": 12.511, "c": 8.009, "beta": 107.52}, "sites": [["Rb", "2a", 0, 0, 0], ["Rb", "4g", 0, 0.333, 0], ["Pr", "2d", 0, 0.5, 0.5], ["Bi", "4h", 0, 0.1667, 0.5], ["S", "4i", 0.2309, 0, 0.7023], ["S", "8j", 0.2357, 0.3317, 0.7023]], "relaxed_in": "r²SCAN+rVV10", "before_relaxation": {"source": "a calculated one from the Alexandria database", "space_group": "C2/m", "cell": {"a": 7.307, "b": 12.655, "c": 8.092, "beta": 107.5}, "sites": [["Rb", "2a", 0, 0, 0], ["Rb", "4g", 0, 0.3322, 0], ["Pr", "2d", 0, 0.5, 0.5], ["Bi", "4h", 0, 0.1665, 0.5], ["S", "4i", 0.2312, 0, 0.6999], ["S", "8j", 0.2342, 0.3323, 0.6996]]}}, "notes_on_the_results": {"notes": ["Through its 6 S, Pr shares edges with 6 Bi. Through its 6 S, Bi shares edges with 3 Pr and 3 Bi. That count leaves out Rb.", "Formation energies here have false steps from one lanthanide to the next. The energy above the hull mostly cancels these steps. These calculations overstate the lanthanides' contraction. In our r²SCAN tests against measured cells, insulators' volumes were typically 2% too large with Pr or Nd and 1 to 2% too small with Dy to Tm, against 0.5% too large with Y, La or Lu.", "No moments survive from a start with parallel spins.", "The band gap is direct, at the zone-boundary point k = (0, 0, 0.5). The valence bands are as high at a point near k = (0.04, 0, −0.3), to within 0.01 eV. Here k is in the reciprocal axes of the conventional cell.", "The earlier builds can't add it with PAW files that hold 4f electrons in the core. The two runs' gaps are 1.94 eV with the coupling and 2.54 eV without it, and the gap that is given adds that change to the ground state's own."], "on_the_method": {"known_error": "On compounds with a large volume per atom in our tests, it missed measured formation enthalpies by 0.06 eV per atom and volumes by 1.7% on average. Its competing phases and elements may have used any of our builds. Put on one zero, their energies agreed within 0.13 meV per atom in nine of ten, but about one magnetic run in fifty ended in another state."}}, "run_times": {"relaxation_and_ground_state": ["The learned potential PET-OMat, first guess at the structure, which DFT may not use (12 atoms): 8 s on 4 vCPUs (AMD EPYC).", "Our DFT code, r²SCAN+rVV10 single point (12 atoms, 30 k-points, spin-polarised): 21 s on 4 vCPUs (Intel Xeon).", "Our DFT code, r²SCAN+rVV10 single point (12 atoms, 108 k-points): 4 s on 16 vCPUs (AMD EPYC).", "Our DFT code, r²SCAN+rVV10 relaxation (12 atoms, 30 k-points, 5 steps): 10 s on 16 vCPUs (Intel Xeon).", "Our DFT code, r²SCAN+rVV10 single point with band energies, 2 runs (12 atoms, 30 k-points): 20 s (bands at 40 k-points) and 31 s (bands at 76 k-points) on 16 vCPUs.", "Our DFT code, r²SCAN+rVV10 single point with band energies (12 atoms, 3×3×3 k-mesh, bands at 10 k-points): 37 s on 4 vCPUs (Intel Xeon).", "Our DFT code, r²SCAN+rVV10+SOC single point with band energies (12 atoms, 3×3×3 k-mesh, bands at 10 k-points, with a search for the band edges over many further k-points): 2.5 min on 4 vCPUs (Intel Xeon).", "Together these used 32 vCPU-minutes."]}}